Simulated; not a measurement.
{"formula": "CaLa2CoO6", "space_group": "P2_1/c", "property": "Bader charges", "method": {"name": "r²SCAN+U (U = 2.3 eV on Co), with Bader's analysis of the density", "program": "our DFT code", "known_error": "In our tests on over 100 crystals, our DFT code's and VASP's mean charges of an element differed by 0.01 e in the median, and by about 0.3 e at most, in perchlorates, where our DFT code's match a calculation with all the electrons."}, "notes": ["A Bader charge is not an oxidation state: in a salt it's usually smaller, and in an alloy it also counts how the atoms share the space.", "Our own script averages the atoms' charges, and gives any maximum of the density on a bond between two like atoms of a non-metal or metalloid to those atoms.", "The remaining notes are on the crystal's structure and ground state.", "In our tests on oxides, the gap in r²SCAN with a U missed measured ones by 0.5 eV on average, and was about as often too wide as too narrow.", "r²SCAN+U can choose the wrong magnetic order, or give one to a crystal that really has none."], "caution": "The crystal's structure or ground state is in some doubt; see the notes after the results.", "values": {"mean_charges_e": {"Ca": 1.52, "La": 2.14, "Co": 1.7, "O": -1.25}, "mean_basin_volumes_Å3": {"Ca": 10.3, "La": 18.1, "Co": 6.7, "O": 12.6}}, "structure": {"cell": {"a": 5.622, "b": 5.716, "c": 9.727, "beta": 124.57}, "sites": [["Ca", "2a", 0, 0, 0], ["La", "4e", 0.2626, 0.0444, 0.7504], ["Co", "2d", 0.5, 0, 0.5], ["O", "4e", 0.1824, 0.0287, 0.2733], ["O", "4e", 0.2786, 0.6882, 0.0465], ["O", "4e", 0.3678, 0.2304, 0.0521]], "relaxed_in": "r²SCAN+U (U = 2.3 eV on Co)", "starting_structure": "a calculated one from the Open Quantum Materials Database"}, "ground_state": {"method": "r²SCAN+U", "program": "our DFT code", "energy_above_hull_meV_per_atom": 36, "magnetic_order": "ferromagnetic", "kind_of_order_is_decided_in_this_method": false}, "notes_on_the_results": {"notes": ["The remaining notes are on the crystal's structure and ground state.", "The magnetic order is undecided, since the lowest states are too close to rank with confidence.", "The gap depends on the order: in r²SCAN+U and on the same k-points, another state, with opposed spins and no net moment, has a gap that is 0.06 eV wider."]}, "run_times": {"this_property": ["Our DFT code, r²SCAN+U single point with Bader charges (20 atoms, 160 k-points, spin-polarised): 53 s on 16 vCPUs (AMD EPYC)."]}}